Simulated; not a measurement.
{"formula": "SiS2", "space_group": "Ibam", "property": "the formation energy and the cohesive energy", "method": {"name": "the RPA on formation and cohesion, starting from the crystal as relaxed in r²SCAN+rVV10", "program": "VASP 6.6.1", "as_run": ["VASP calculated the energy by the RPA, with exact exchange, on r²SCAN's orbitals, for the structure that r²SCAN+rVV10 relaxed, and moved no atom."], "by_quantity": ["formation energy, cohesive energy: RPA"], "in_general": "Exact exchange plus correlation in the random-phase approximation (RPA), on r²SCAN's orbitals, for the relaxed crystal, its elements and most free atoms, without vibrations. It takes metals and magnets. In our tests it missed 41 measured formation enthalpies by 0.05 eV per atom on average, and r²SCAN by 0.07. Twelve light insulators' cohesive energies were 0.1 to 0.4 eV per atom below the measurements in Goldzak et al. (2022). VASP gives the exchange and correlation energies. In a second check, our DFT code repeats them for the crystal and most elements, but no free atom. Our own scripts combine and extrapolate runs with several cutoffs, k-meshes, boxes and frozen cores.", "caveats": ["The error is judged from the changes with the k-mesh and from tests against a second program. The cohesive energy's error also has an allowance for the free atoms, which is largest, and partly a guess, for an open d shell. Both errors leave out the RPA's own error.", "The RPA's orbitals, r²SCAN's and not PBEsol's, were chosen here partly because they matched measured energies and volumes slightly better, in tests that may have included this crystal."]}, "notes": ["VASP calculated the energy by the RPA, with exact exchange, on r²SCAN's orbitals, for the structure that r²SCAN+rVV10 relaxed, and moved no atom.", "The exact exchange has a correction for the frozen outer core of Si, from separate runs with and without those shells in the valence.", "The error is judged from the changes with the k-mesh and from tests against a second program. The cohesive energy's error also has an allowance for the free atoms, which is largest, and partly a guess, for an open d shell. Both errors leave out the RPA's own error. Between two forms of one formula the elements cancel, which usually leaves an error of 0.01 to 0.025 eV per atom. The calculations went as far as 32 k-points for SiS₂, with reduced cutoffs on the finest mesh."], "values": {"formation_energy_by_the_RPA_in_eV_per_atom": -0.78, "cohesive_energy_by_the_RPA_in_eV_per_atom": 4.09}, "structure": {"cell": {"a": 5.537, "b": 9.543, "c": 5.524}, "sites": [["Si", "4a", 0, 0, 0.25], ["S", "8j", 0.211, 0.1184, 0]], "relaxed_in": "r²SCAN+rVV10", "starting_structure": "a measured one from the Crystallography Open Database"}, "notes_on_the_results": {"notes": ["Formation energy by the RPA: −0.78 ± 0.03 eV per atom, from Si (space group Fd-3m) and orthorhombic S₈ (space group Fddd), whose energies were found beforehand. That form of S is over our size limit for this set-up of the RPA, so its energy is taken as that of rhombohedral S₆ (space group R-3), less the 40 meV per atom by which r²SCAN+rVV10 puts that above it. Solid Si and S are as r²SCAN+rVV10 relaxed them.", "r²SCAN+rVV10 itself gives a formation energy of −0.747 eV per atom.", "Cohesive energy by the RPA: 4.09 ± 0.05 eV per atom, from free atoms, without zero-point motion. For comparison, it gives 4.46 for Si and 2.73 for orthorhombic S₈, in eV per atom.", "r²SCAN+rVV10 itself gives a cohesive energy of 4.40 eV per atom. On the same structure as the RPA, exact exchange alone gives 2.6 eV per atom."], "on_the_method": {"uncertainty_of_the_calculation": {"formation energy": "0.03 eV per atom", "cohesive energy": "0.05 eV per atom"}}}, "run_times": {"this_calculation": ["Choice of k-meshes: 1 s on 4 vCPUs (AMD EPYC).", "VASP, r²SCAN ground state, 4 runs (6 atoms): from 10 s (2×2×2 k-mesh) to 30 s (6×6×6 k-mesh) on 16 vCPUs, summing to 78 s.", "VASP, RPA@r²SCAN total energy with its ground state (6 atoms, 2×2×2 k-mesh, 400 eV cutoff, all bands, 267 eV response cutoff): 18 min on 16 vCPUs (AMD EPYC).", "VASP, EXX@r²SCAN energy with its ground state, 2 runs (6 atoms, 2×2×2 k-mesh): 23 to 24 s each on 16 vCPUs.", "VASP, RPA@r²SCAN total energy at reduced cutoffs with its ground state, 3 runs (6 atoms, 320 eV cutoff, bands to 220 eV, 150 eV response cutoff): from 1.9 min (2×2×2 k-mesh) to 16 min (32 k-points) on 16 vCPUs, summing to 21 min.", "Together these used 11 vCPU-hours."]}}